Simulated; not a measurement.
{"formula": "FeRh4Al5", "space_group": "P4/mmm", "property": "Bader charges", "method": {"name": "r²SCAN, with Bader's analysis of the density", "program": "our DFT code", "known_error": "In our tests on over 100 crystals, our DFT code's and VASP's mean charges of an element differed by 0.01 e in the median, and by about 0.3 e at most, in perchlorates, where our DFT code's match a calculation with all the electrons."}, "notes": ["Sites are numbered by element in the order of the structure's list, and are given only where an element's atoms differ by 0.05 e or more.", "A Bader charge is not an oxidation state: in a salt it's usually smaller, and in an alloy it also counts how the atoms share the space.", "Our own script averages the atoms' charges, and gives any maximum of the density on a bond between two like atoms of a non-metal or metalloid to those atoms.", "Electrons between the atoms, as in an electride, count as an atom's unless the density has a maximum there.", "The remaining notes are on the crystal's structure and ground state.", "r²SCAN puts the magnetic metals Cr, Fe and Co too low in energy beside many of their compounds, so one that has been made can seem unstable, most of all where that element is among its competing phases."], "caution": "The crystal's structure or ground state is in some doubt; see the notes after the results.", "structure": {"cell": {"a": 2.952, "c": 14.735}, "sites": [["Fe", "1a", 0, 0, 0], ["Rh", "2g", 0, 0, 0.1962], ["Rh", "2g", 0, 0, 0.3987], ["Al", "1d", 0.5, 0.5, 0.5], ["Al", "2h", 0.5, 0.5, 0.0898], ["Al", "2h", 0.5, 0.5, 0.295]], "relaxed_in": "r²SCAN", "starting_structure": "a calculated one from the Open Quantum Materials Database"}, "values": {"mean_charges_e": {"Fe": -1.99, "Rh": -2.07, "Al": 2.06}, "charges_of_unlike_sites_e": {"Al1": 2.11, "Al2": 1.97, "Al3": 2.11}, "mean_basin_volumes_Å3": {"Fe": 18.3, "Rh": 21.2, "Al": 5.0}}, "ground_state": {"method": "r²SCAN", "program": "our DFT code", "energy_above_hull_meV_per_atom": 10, "magnetic_order": "antiferromagnetic", "kind_of_order_is_decided_in_this_method": false}, "notes_on_the_results": {"notes": ["The remaining notes are on the crystal's structure and ground state.", "The magnetic order is undecided, since the lowest states are too close to rank with confidence. DFT often gives a metal weak moments that the real one lacks, so this one's may not be real."]}, "run_times": {"this_property": ["Our DFT code, r²SCAN single point with Bader charges (20 atoms, 432 k-points, spin-polarised): 51 s on 16 vCPUs (AMD EPYC)."]}}